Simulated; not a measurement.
{"material": "SnSSe (S–Sn–Se from the bottom) on SnSe₂, antiparallel", "series": ["One layer on SnSe₂, antiparallel, on a common lattice: the upper layer changes", "SnSSe (S–Sn–Se from the bottom) on one layer, antiparallel, on a common lattice: the lower layer changes"], "method": "Plane-wave PAW DFT in VASP, with static nuclei and a dipole correction, for a free-standing stack. It's relaxed in r²SCAN+rVV10 at 380 eV and 12×12 k-points, and again in each of rev-vdW-DF2, optB86b-vdW and LDA, on that method's own lattice. The layers are strained to one lattice, at which their tensions cancel, so there is no moiré. HSE06-D3(BJ) gives single points on the r²SCAN+rVV10 structures, at 350 eV and 9×9 k-points. Levels are generalised Kohn–Sham ones, on the mesh and the lines of symmetry, or for HSE06 on its mesh and at the main method's edges and valleys. Spin–orbit coupling is left out unless it's named, and starts with spin were tried in r²SCAN+rVV10. Each layer's type of structure is assumed, and it may never have been made in that form. The whole upper layer is shifted along the cell's long diagonal, and at each shift only its mean place in the plane is held. Each stacking keeps its symmetry, which in the hollows is threefold. Barriers and stresses are read from a Fourier series through those energies and slopes. Real bilayers switch by moving their walls, so the barrier gives no coercive field. The FFT grids are set by hand, so that compared runs share them, and VASP warns wherever one is under its accurate size.", "definitions": "In the eclipsed stacking the facing anions lie over each other, and the hollow ones are a third and two thirds of the cell's long diagonal from it. A stacking's letters are its planes' sites from the bottom, with capitals for the anions and a space between layers. Two layers are parallel if the sites run the same way from the first plane of each to its second. The binding energy is against the layers alone on the same lattice, per area of one interface, and a spacing is between the facing planes of atoms. The potential's step is the electrostatic potential in the vacuum above less that below, and so is positive where the dipole points up. An electron's vacuum level is that much higher below than above. The polarisation is the dipole per area, which is ε₀ times the step. The moved electrons are those that cross the middle of a gap as the layers are put together.", "known_errors": ["Against measurements, r²SCAN+rVV10's mean absolute error, as a share of their mean, is 16% for the steps of BN's and four dichalcogenides' parallel stacks of 2 to 6 layers (chiefly Wang et al., arXiv:2108.07659, and Cao et al., arXiv:2407.20303; 14 values, mostly too low; 18% in changes between like cases, with 13 of 16 the right way; mark met); 2.8% for a BN bilayer's steps up to 1.7 GPa (arXiv:2609.30491; 5 values, mostly too high; 13% in changes between like cases, with 10 of 10 the right way; mark met); 6% for the splittings at K between the layers of WSe₂ (2 values; 36% in changes between like cases, with 1 of 1 the right way; mark met); 7% for bilayers' shear modes (10 values, mostly too low; 29% in changes between like cases, with 4 of 4 the right way; mark met); 6% for their breathing modes (7 values, mostly too low; 48% in changes between like cases, with 5 of 5 the right way; mark met); 51% for a shear wall's width in WS₂ (Weston et al., arXiv:1911.12664, who don't define it; 1 value, too high; mark missed); 0.3% for hexagonal layers' lattice constants, against their bulk crystals' (11 values, mostly too high; 2.2% in changes between like cases, with 53 of 53 the right way; mark met); 1.6% for the distances between layers' middles, against their bulk crystals' (13 values, mostly too high; 3.4% in changes between like cases, with 67 of 67 the right way; mark met). The marks are our own, and were set beforehand.", "Barriers and binding energies weren't checked against measurements. In an early sample of these bilayers, the bridge's energy differs from the RPA's by 6% (40 cases, and 30% at worst) in r²SCAN+rVV10, and by 77% (40 cases, mostly above, and 124% at worst) in HSE06-D3(BJ). Neither the RPA nor HSE06-D3(BJ) has its own spacings, on which that energy depends steeply.", "The LDA has no long-range dispersion. Its binding energies in an early sample of bilayers differ from r²SCAN+rVV10's by 34% (144 cases, mostly below, and 50% at worst).", "In an early sample, Quantum ESPRESSO differs from VASP by 7% (47 cases, mostly below, and at worst −9.9 against +1.9 mV) in the step, and 11% (56 cases, mostly below, and 18% at worst) in the bridge's energy. Each such percentage is the sum of the differences' sizes over the sum of the values'. A later case can differ by more than the sample's worst.", "A Janus layer's own step differs between the codes through Quantum ESPRESSO's potentials, which were made for PBE. In one MoSSe layer its step is 11% under VASP's with PseudoDojo's and 5% over with SG15's, while harder potentials move VASP's by under 2%.", "Band edges and gaps weren't checked against measurements. These methods' gaps, HSE06's included, are usually under a free layer's quasiparticle gap."], "layers_from_the_bottom": [{"layer": "SnSe₂", "structure": "octahedral (T)", "r²SCAN+rVV10": {"own_lattice_constant_A": 3.816, "strain_percent": -1.08, "size_of_its_own_step_V": 0.0}}, {"layer": "SnSSe (S–Sn–Se from the bottom)", "structure": "octahedral (T)", "r²SCAN+rVV10": {"own_lattice_constant_A": 3.736, "strain_percent": 1.02, "size_of_its_own_step_V": 0.3}}], "symmetry": "The two hollow stackings aren't related by symmetry, so they can differ in energy, and their dipoles needn't be opposite.", "lattice_constant_A": {"r²SCAN+rVV10": 3.774, "rev-vdW-DF2": 3.797, "optB86b-vdW": 3.789, "LDA": 3.732}, "binding_energy_in_the_lower_hollow_meV_per_A2": {"r²SCAN+rVV10": 15.92, "LDA": 13.03}, "stackings": {"first hollow": {"sites": "AbC AcB", "spacing_A": {"r²SCAN+rVV10": 3.077, "rev-vdW-DF2": 2.916, "optB86b-vdW": 2.924, "LDA": 2.75}, "potential's_step_mV": {"r²SCAN+rVV10": 250.2, "rev-vdW-DF2": 232.7, "optB86b-vdW": 237.4, "LDA": 207.7, "HSE06-D3(BJ)": 282.6}, "upward_force_left_on_the_upper_layer_eV_per_A_per_cell": {"HSE06-D3(BJ)": -0.095}, "electrons_moved_up_1e12_per_cm2": {"r²SCAN+rVV10": [1.66]}, "shear_mode_of_rigid_layers_per_cm": {"r²SCAN+rVV10": 16.3, "rev-vdW-DF2": 17.7, "optB86b-vdW": 17.7, "LDA": 19.9}, "breathing_mode_of_rigid_layers_per_cm": {"r²SCAN+rVV10": 27.8, "rev-vdW-DF2": 28.6, "optB86b-vdW": 28.6, "LDA": 31.6}, "gap_eV": {"r²SCAN+rVV10": 0.815, "rev-vdW-DF2": 0.421, "optB86b-vdW": 0.432, "LDA": 0.418, "HSE06": 1.187}, "valence_and_conduction_edges_against_the_vacuum_above_eV": {"r²SCAN+rVV10": [-5.981, -5.167], "rev-vdW-DF2": [-5.822, -5.401], "optB86b-vdW": [-5.767, -5.336], "LDA": [-5.799, -5.38], "HSE06": [-6.151, -4.964]}, "their_places": {"r²SCAN+rVV10": ["0.24 of the way from Γ to M, with 100% and 0% on the layers from the bottom", "M, with 10% and 90% on the layers from the bottom"], "rev-vdW-DF2 with spin–orbit coupling": ["Γ, with 100% and 0% on the layers from the bottom", "M, with 13% and 87% on the layers from the bottom"], "HSE06": ["0.24 of the way from Γ to M, with 100% and 0% on the layers from the bottom", "M, with 11% and 89% on the layers from the bottom"]}}, "second hollow": {"sites": "AbC BaC", "energy_over_the_first_hollow_meV_per_cell": {"r²SCAN+rVV10": -1.87, "optB86b-vdW": -5.67, "LDA": -9.29, "HSE06-D3(BJ)": -4.52}, "spacing_A": {"r²SCAN+rVV10": 3.046, "rev-vdW-DF2": 2.845, "optB86b-vdW": 2.864, "LDA": 2.656}, "potential's_step_mV": {"r²SCAN+rVV10": 207.4, "rev-vdW-DF2": 147.4, "optB86b-vdW": 157.0, "LDA": 99.4, "HSE06-D3(BJ)": 248.9}, "upward_force_left_on_the_upper_layer_eV_per_A_per_cell": {"HSE06-D3(BJ)": -0.096}, "electrons_moved_up_1e12_per_cm2": {"r²SCAN+rVV10": [3.01]}, "shear_mode_of_rigid_layers_per_cm": {"r²SCAN+rVV10": 17.2, "rev-vdW-DF2": 20.1, "optB86b-vdW": 19.7, "LDA": 23.4}, "breathing_mode_of_rigid_layers_per_cm": {"r²SCAN+rVV10": 26.9, "rev-vdW-DF2": 27.9, "optB86b-vdW": 27.6, "LDA": 31.2}, "gap_eV": {"r²SCAN+rVV10": 0.855, "rev-vdW-DF2": 0.483, "rev-vdW-DF2 with spin–orbit coupling": 0.42, "optB86b-vdW": 0.492, "LDA": 0.485, "HSE06": 1.212}, "valence_and_conduction_edges_against_the_vacuum_above_eV": {"r²SCAN+rVV10": [-6.028, -5.173], "rev-vdW-DF2": [-5.913, -5.43], "rev-vdW-DF2 with spin–orbit coupling": [-5.835, -5.415], "optB86b-vdW": [-5.853, -5.362], "LDA": [-5.912, -5.427], "HSE06": [-6.187, -4.975]}, "their_places": {"r²SCAN+rVV10": ["0.24 of the way from Γ to M, with 99% and 1% on the layers from the bottom", "M, with 30% and 70% on the layers from the bottom"], "rev-vdW-DF2 with spin–orbit coupling": ["Γ, with 99% and 1% on the layers from the bottom", "M, with 44% and 56% on the layers from the bottom"], "HSE06": ["0.24 of the way from Γ to M, with 100% and 0% on the layers from the bottom", "M, with 28% and 72% on the layers from the bottom"]}}, "bridge": {"sites": "midway between the hollows", "energy_over_the_first_hollow_meV_per_cell": {"r²SCAN+rVV10": 18.0, "LDA": 23.94, "HSE06-D3(BJ)": 26.59}, "spacing_A": {"r²SCAN+rVV10": 3.202, "LDA": 2.885}, "potential's_step_mV": {"r²SCAN+rVV10": 248.8, "LDA": 184.6, "HSE06-D3(BJ)": 283.2}, "upward_force_left_on_the_upper_layer_eV_per_A_per_cell": {"HSE06-D3(BJ)": -0.088}}, "eclipsed": {"sites": "AbC CbA", "energy_over_the_first_hollow_meV_per_cell": {"r²SCAN+rVV10": 83.0, "optB86b-vdW": 96.61, "LDA": 97.38, "HSE06-D3(BJ)": 129.74}, "spacing_A": {"r²SCAN+rVV10": 3.841, "rev-vdW-DF2": 3.753, "optB86b-vdW": 3.741, "LDA": 3.696}, "potential's_step_mV": {"r²SCAN+rVV10": 319.5, "rev-vdW-DF2": 345.3, "optB86b-vdW": 349.3, "LDA": 315.4, "HSE06-D3(BJ)": 339.6}, "upward_force_left_on_the_upper_layer_eV_per_A_per_cell": {"HSE06-D3(BJ)": -0.068}}}, "sliding_between_the_hollows": {"change_in_the_step_from_the_first_to_the_second_mV": {"r²SCAN+rVV10": -42.8, "rev-vdW-DF2": -85.3, "optB86b-vdW": -80.4, "LDA": -108.3, "HSE06-D3(BJ)": -33.7}, "half_the_change_in_polarisation_pC_per_m": {"r²SCAN+rVV10": 0.19, "rev-vdW-DF2": 0.378, "optB86b-vdW": 0.356, "LDA": 0.479, "HSE06-D3(BJ)": 0.149}, "methods_agree_on_that_change's_sign": "yes", "methods_agree_on_the_lower_hollow": "yes", "barrier_from_the_lower_hollow_meV_per_cell": {"r²SCAN+rVV10": 19.87, "LDA": 33.23}, "barrier_from_the_lower_hollow_meV_per_A2": {"r²SCAN+rVV10": 1.61, "LDA": 2.755}, "barrier_from_the_higher_hollow_meV_per_cell": {"r²SCAN+rVV10": 18.0, "LDA": 23.95}, "largest_shear_stress_out_of_the_lower_hollow_MPa": {"r²SCAN+rVV10": 377.0, "optB86b-vdW": 480.0, "LDA": 656.0}}, "r²SCAN+rVV10_along_the_long_diagonal": {"shift_from_the_eclipsed_stacking_A": [0.0, 1.09, 2.179, 2.724, 3.269, 3.814, 4.358, 5.448], "energy_meV_per_cell": [83.0, 54.08, 0.0, 10.24, 18.0, 9.59, -1.87, 54.31], "spacing_A": [3.841, 3.524, 3.077, 3.151, 3.202, 3.133, 3.046, 3.526], "potential's_step_mV": [319.5, 292.4, 250.2, 254.3, 248.8, 225.4, 207.4, 284.8]}, "r²SCAN+rVV10_structure_in_the_second_hollow": {"cell_A": [[3.2687, -1.8872, 0.0], [3.2687, 1.8872, 0.0], [0.0, 0.0, 24.0]], "fractional_positions": {"Se": "0.0000 0.0000 0.3072; 0.6667 0.6667 0.4400; 0.6667 0.6667 0.6929", "Sn": "0.3333 0.3333 0.3735; 0.0000 0.0000 0.6267", "S": "0.3333 0.3333 0.5669"}}, "run_times": ["r²SCAN+rVV10 relaxation in VASP, 15 runs (3 to 6 atoms): 46 to 351 s each on 8 vCPUs (AMD EPYC, Intel Xeon).", "r²SCAN+rVV10 relaxation in VASP, 6 runs (6 atoms): 429 to 985 s each on 16 vCPUs (AMD EPYC).", "r²SCAN+rVV10 single point and bands in VASP, 2 runs (6 atoms): 175 to 178 s each on 16 vCPUs (AMD EPYC).", "r²SCAN+rVV10 single points in VASP, 2 runs (6 atoms): 435 to 490 s each on 8 vCPUs (AMD EPYC).", "rev-vdW-DF2 relaxation in VASP, 18 runs (3 to 6 atoms): 28 to 289 s each on 8 vCPUs (AMD EPYC, Intel Xeon).", "rev-vdW-DF2 single point and bands in VASP, 2 runs (6 atoms): 80 to 101 s each on 8 vCPUs (Intel Xeon).", "rev-vdW-DF2 single point and bands with spin–orbit coupling in VASP, 2 runs (6 atoms): 450 to 583 s each on 16 vCPUs (AMD EPYC).", "rev-vdW-DF2 single points in VASP, 2 runs (6 atoms): 283 to 289 s each on 8 vCPUs (AMD EPYC).", "optB86b-vdW relaxation in VASP, 18 runs (3 to 6 atoms): 33 to 304 s each on 8 vCPUs (AMD EPYC, Intel Xeon).", "optB86b-vdW single point and bands in VASP, 2 runs (6 atoms): 111 to 126 s each on 8 vCPUs (AMD EPYC).", "optB86b-vdW single points in VASP, 2 runs (6 atoms): 219 to 235 s each on 8 vCPUs (AMD EPYC, Intel Xeon).", "LDA relaxation in VASP, 18 runs (3 to 6 atoms): 24 to 418 s each on 8 vCPUs (AMD EPYC, Intel Xeon).", "LDA single point and bands in VASP, 2 runs (6 atoms): 93 to 102 s each on 8 vCPUs (AMD EPYC).", "LDA single points in VASP, 2 runs (6 atoms): 136 to 137 s each on 8 vCPUs (AMD EPYC, Intel Xeon).", "HSE06-D3(BJ) single point in VASP, 4 runs (6 atoms): 646 to 1,249 s each on 32 vCPUs (AMD EPYC, Intel Xeon).", "r²SCAN+rVV10 single points with spin in VASP, 2 runs (6 atoms): 310 to 388 s each on 8 vCPUs (AMD EPYC).", "r²SCAN+rVV10 single points of the layers, together and alone, in VASP, 2 runs (6 atoms): 172 to 200 s each on 8 vCPUs (AMD EPYC)."]}